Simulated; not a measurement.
{"formula": "LaNi2SnAs", "space_group": "P4/nmm", "property": "electric field gradients and quadrupole couplings", "method": {"name": "r²SCAN", "program": "our DFT code", "known_error": "In our tests on 74 crystals, 83 quadrupole couplings of various elements lay typically 10% from the measured ones, and within 25% four times in five, though small ones can be far off."}, "notes": ["The gradients are for atoms at rest. Vzz is the tensor's principal value of largest size. A coupling is the size of eQVzz/h, for the isotope's tabulated quadrupole moment Q (Stone, IAEA, INDC(NDS)-0833, 2021). A site's number counts its element's sites in the structure's order.", "Spin–orbit coupling is left out, which can move the gradients at and beside Sn. In our tests it moved some heavy elements' by next to nothing, and Bi's in Bi₂Se₃ by over half."], "caution": "Some of these results are doubtful; see the notes after them.", "structure": {"origin_choice": 2, "cell": {"a": 4.41, "c": 9.713}, "sites": [["La", "2c", 0.25, 0.25, 0.2618], ["Ni", "2a", 0.75, 0.25, 0], ["Ni", "2c", 0.25, 0.25, 0.5976], ["Sn", "2c", 0.25, 0.25, 0.8681], ["As", "2b", 0.75, 0.25, 0.5]], "relaxed_in": "r²SCAN", "starting_structure": "a calculated one from the Open Quantum Materials Database"}, "values": {"sites": {"La": {"Vzz_1e21_V_per_m2": -2.6, "asymmetry": 0.0, "isotope": "139La", "quadrupole_coupling_size_MHz": 12.9, "highest_NQR_line_MHz": 2.77}, "Ni1": {"Vzz_1e21_V_per_m2": -1.14, "asymmetry": 0.0, "isotope": "61Ni", "quadrupole_coupling_size_MHz": 4.47, "highest_NQR_line_MHz": 2.24}, "Ni2": {"Vzz_1e21_V_per_m2": -1.61, "asymmetry": 0.0, "isotope": "61Ni", "quadrupole_coupling_size_MHz": 6.32, "highest_NQR_line_MHz": 3.16}, "Sn": {"Vzz_1e21_V_per_m2": 3.49, "asymmetry": 0.0}, "As": {"Vzz_1e21_V_per_m2": -9.67, "asymmetry": 0.0, "Vzz_axis": "along c", "isotope": "75As", "quadrupole_coupling_size_MHz": 72.7, "highest_NQR_line_MHz": 36.4}}}, "ground_state": {"method": "r²SCAN", "program": "our DFT code", "energy_above_hull_meV_per_atom": 125, "magnetic_order": "none"}, "notes_on_the_results": {"notes": ["By Löwdin's projections, As's p orbital along the axis of Vzz holds 1.33 electrons, and the two across it 1.17 each on average. These counts move charge from anions to cations, so they compare only between sites with like neighbours, and to about 0.03 electron. In our tests an imbalance of under 0.2 electron followed the gradient poorly.", "The gradient at Ni1 and Ni2 is less sure than the known error says. In our repeats of gradients over 0.3 × 10²¹ V/m² that passed our other checks, our DFT code's and VASP's sizes differed by over a quarter at 17 of 48 sites of Ni and 12 of 44 of Ir, against 4% of all others.", "At La, Ni1, Ni2 and Sn, a coarser mesh of k-points may change the gradient by up to a quarter, or by 0.04 × 10²¹ V/m² where it is small."]}, "run_times": {"this_property": ["Our DFT code, r²SCAN single point with electric field gradients (10 atoms, 2,028 k-points): 20 s on 16 vCPUs (AMD EPYC).", "Our DFT code, r²SCAN single point with electric field gradients (10 atoms, 968 k-points): 64 s on 4 vCPUs (Intel Xeon).", "Our DFT code, r²SCAN single point (10 atoms, 486 k-points): 62 s on 4 vCPUs (Intel Xeon).", "Together these used 14 vCPU-minutes."]}}